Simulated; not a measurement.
{"formula": "ScAu7Zn5", "space_group": "Imm2", "property": "electric field gradients and quadrupole couplings", "method": {"name": "r²SCAN", "program": "dft", "known_error": "These runs use's own PAW data, which differ from the ground state's."}, "notes": ["The gradients are for atoms at rest. Vzz is the tensor's principal value of largest size. A coupling is the size of eQVzz/h, for the isotope's tabulated quadrupole moment Q (Stone, IAEA, INDC(NDS)-0833, 2021). A site's number counts its element's sites in the structure's order.", "Spin–orbit coupling is left out, which can move the gradients at and beside Au. In our tests it moved some heavy elements' by next to nothing, and Bi's in Bi₂Se₃ by over half."], "caution": "Some of these results are doubtful; see the notes after them.", "structure": {"cell": {"a": 5.265, "b": 9.203, "c": 8.988}, "sites": [["Sc", "2a", 0, 0, 0], ["Au", "2a", 0, 0, 0.3258], ["Au", "2a", 0, 0, 0.6627], ["Au", "2b", 0, 0.5, 0.2656], ["Au", "4d", 0, 0.324, 0.5187], ["Au", "4d", 0, 0.3236, 0.0031], ["Zn", "2b", 0, 0.5, 0.755], ["Zn", "8e", 0.2509, 0.2493, 0.7606]], "relaxed_in": "r²SCAN", "starting_structure": "a calculated one from the Alexandria database"}, "values": {"sites": {"Sc": {"Vzz_1e21_V_per_m2": -1.85, "asymmetry": 0.22, "isotope": "45Sc", "quadrupole_coupling_size_MHz": 9.86, "highest_NQR_line_MHz": 2.1}, "Au1": {"Vzz_1e21_V_per_m2": 11.1, "asymmetry": 0.12, "Vzz_axis": "along c (along its bonds to Au and Sc)", "isotope": "197Au", "quadrupole_coupling_size_MHz": 146, "highest_NQR_line_MHz": 73.3}, "Au2": {"Vzz_1e21_V_per_m2": -13.7, "asymmetry": 0.68, "Vzz_axis": "along a", "isotope": "197Au", "quadrupole_coupling_size_MHz": 181, "highest_NQR_line_MHz": 97.0}, "Au3": {"Vzz_1e21_V_per_m2": 3.7, "asymmetry": 0.49, "Vzz_axis": "along a", "isotope": "197Au", "quadrupole_coupling_size_MHz": 49.0, "highest_NQR_line_MHz": 25.5}, "Au4": {"Vzz_1e21_V_per_m2": -11.1, "asymmetry": 0.77, "Vzz_axis": "at 30° to its shortest bond (to Zn)", "isotope": "197Au", "quadrupole_coupling_size_MHz": 147, "highest_NQR_line_MHz": 80.6}, "Au5": {"Vzz_1e21_V_per_m2": -9.25, "asymmetry": 0.14, "Vzz_axis": "at 30° to its shortest bond (to Zn)", "isotope": "197Au", "quadrupole_coupling_size_MHz": 122, "highest_NQR_line_MHz": 61.3}, "Zn1": {"Vzz_1e21_V_per_m2": 1.1, "asymmetry": 0.59, "isotope": "67Zn", "quadrupole_coupling_size_MHz": 3.26, "highest_NQR_line_MHz": 0.923}, "Zn2": {"Vzz_1e21_V_per_m2": 2.58, "asymmetry": 0.05, "isotope": "67Zn", "quadrupole_coupling_size_MHz": 7.62, "highest_NQR_line_MHz": 2.28}}}, "ground_state": {"method": "r²SCAN", "program": "dft", "energy_above_hull_meV_per_atom": 57, "magnetic_order": "none"}, "notes_on_the_results": {"notes": ["At Au3, a coarser mesh of k-points changes the gradient by 8%.", "By Löwdin's projections in the DFT code, Au1's d orbitals hold 9.77 electrons, and dxy + dx²−y² − (dxz + dyz)/2 − dz² is +0.01, with z along the axis of Vzz; Au2's d orbitals hold 9.78 electrons, and dxy + dx²−y² − (dxz + dyz)/2 − dz² is 0.00, with z along the axis of Vzz; Au4's d orbitals hold 9.75 electrons, and dxy + dx²−y² − (dxz + dyz)/2 − dz² is +0.02, with z along the axis of Vzz. These counts move charge from anions to cations, so they compare only between sites with like neighbours, and to about 0.03 electron. A positive imbalance makes Vzz more positive, but uneven p orbitals, which aren't counted, often outweigh it.", "The gradient at Au1, Au2, Au3, Au4 and Au5 is less sure than the known error says. Those of linear gold(I) were 11 to 38% too small, and those of square-planar gold(III) up to 1.9 mm/s off, most of all where the measured one is near zero.", "At Sc, Zn1 and Zn2, a coarser mesh of k-points may change the gradient by up to a quarter, or by 0.04 × 10²¹ V/m² where it is small."]}, "run_times": {"this_property": ["r²SCAN single point with electric field gradients (13 atoms, 864 k-points): 2.0 min on 4 vCPUs (Intel Xeon).", "r²SCAN single point with electric field gradients on a coarser k-mesh as a check (13 atoms, 500 k-points): 54 s on 4 vCPUs (Intel Xeon).", "r²SCAN single point (13 atoms, 500 k-points): 43 s on 16 vCPUs (Intel Xeon).", "Together these used 23 vCPU-minutes."]}}